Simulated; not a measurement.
{"formula": "PtTiF6", "space_group": "C2/m", "property": "refractive index and optical absorption", "method": {"name": "r²SCAN+rVV10 by independent particles, moved to HSE06's gap, without excitons, local fields, phonons or spin–orbit coupling", "program": "dft", "known_error": "In our tests on 54 crystals with direct gaps over 1.2 eV, it missed the refractive index measured below the gap by 3% on average, while Abbe numbers were about a quarter too high, and absorption near the edge was often only half the measured."}, "notes": ["Local fields would lower the index and the absorption most for light polarised perpendicular to its layers. In our tests on four layered semiconductors, that index less the one within the layers was 0.2 to 0.6 too high, so a large birefringence may be half the real one, and a small one many times too small or of the wrong sign. If p, d or f levels of Pt form a band edge, spin–orbit coupling mixes them, which can brighten a weak or forbidden transition, though not one that parity forbids, and can shrink the spread between polarisations.", "If this gap lies between the filled and the empty d levels of Pt, excitations within that shell can absorb light far below it.", "The onsets share the error of HSE06's gap. We have no test on such crystals, and in our tests on nine compounds of Pd, Pt or Ir without moments, none an oxide, fluoride or chloride, HSE06 missed the measured gap by 0.3 eV on average, either way.", "Coordinates of k are in the reciprocal axes of the conventional cell.", "The remaining notes are on the crystal's structure and ground state.", "In our tests on compounds of Rh, Ir, Pd, Pt or Au with oxygen or a halogen, the gap in r²SCAN+rVV10 was typically 30 to 50% narrower than HSE06's, which may itself be too wide.", "With spin–orbit coupling a gap in r²SCAN+rVV10 is usually too narrow, so it needn't be nearer the real one than the gap without."], "caution": "Some of these results are doubtful; see the notes after them.", "structure": {"cell": {"a": 8.783, "b": 5.49, "c": 4.705, "beta": 109.68}, "sites": [["Pt", "2a", 0, 0, 0], ["Ti", "2d", 0, 0.5, 0.5], ["F", "4i", 0.3175, 0, 0.5903], ["F", "8j", 0.0895, 0.2514, 0.7993]], "relaxed_in": "r²SCAN+rVV10", "starting_structure": "a calculated one from the Alexandria database"}, "values": {"refractive_index_at_long_wavelengths": 1.8, "electronic_permittivity": 3.23, "refractive_index_at_589_nm": 1.86, "refractive_index_at_589_nm_by_polarisation": {"at 47° from a": 1.75, "along b": 1.9, "at 27° from c": 1.91}, "birefringence_at_long_wavelengths": 0.147, "birefringence_at_589_nm": 0.163, "abbe_number": 16, "onset_of_direct_absorption_at_1_per_μm_eV": 3.32, "onset_above_band_gap_eV": 0.2, "onset_of_direct_absorption_at_10_per_μm_eV": 3.66, "direct_absorption_at_589_nm_per_μm": 0, "efficiency_of_an_ideal_solar_cell_0.5_μm_thick_by_direct_absorption_percent": 2.2}, "ground_state": {"method": "r²SCAN+rVV10", "program": "dft", "energy_above_hull_meV_per_atom": 94, "magnetic_order": "none"}, "notes_on_the_results": {"notes": ["Every transition is moved up by 1.36 eV, which makes the least direct gap 3.17 eV, as in HSE06. The band gap in HSE06 is 3.12 eV, and without phonons nothing is absorbed between the two.", "The transition across r²SCAN+rVV10's least direct gap, at a point near k = (0, 0.47, 0.5), is forbidden or nearly so: its Kane energy 2|p|²/m is under 0.01 eV. No transition at that point up to 3.0 eV higher has a mean Kane energy of 1 eV.", "Some polarisation reaches 1 per μm at 3.29 eV, and at 3.52 eV all of them do, a spread of 0.23 eV. The first polarisation lies at 7° from c and the last nearly perpendicular to the bc plane, 80° apart.", "Up to 10 eV, the mean ε₂, smoothed by 0.1 eV, has peaks of 2.5 at 4.0 eV, 1.2 at 6.0 eV and 3.8 at 7.3 eV.", "Sunlight (AM1.5G) offers 1.3 mA/cm² above the band gap of 3.12 eV, of which a film 500 nm thick on a mirror, with no reflection at its front, absorbs 0.8 by direct transitions. With only the radiative loss of a perfect absorber with that gap, a film's efficiency would be 2.2%.", "Spin–orbit coupling, which is left out, narrows the least direct gap by 0.21 eV, and may move the onsets by as much.", "The remaining notes are on the crystal's structure and ground state.", "The crystal's relaxation began in space group P-1 with 8 atoms in the primitive cell, and ended within 0.03 Å of the higher symmetry of space group C2/m."]}, "run_times": {"this_property": ["HSE06 single point with band energies (8 atoms, 100 k-points, bands at 9 k-points): 13 s on 16 vCPUs (AMD EPYC).", "r²SCAN+rVV10 single point with independent-particle optics (8 atoms, 150 k-points, 70 bands, k·p interpolation between the k-points): 40 s on 4 vCPUs (AMD EPYC).", "r²SCAN+rVV10 single point with independent-particle optics (8 atoms, 150 k-points, 1 k-point for the optics, 22 empty bands): 20 s on 4 vCPUs (AMD EPYC).", "Together these used 7.5 vCPU-minutes."]}}